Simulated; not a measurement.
{"formula": "Ca2V2O7", "space_group": "P-1", "property": "Seebeck coefficient against doping and temperature", "of": {"carriers": "electrons"}, "method": {"name": "Boltzmann equation at a constant relaxation time, on HSE06's bands with spin–orbit coupling, as our own script fitted them to its levels and r²SCAN's", "program": "The DFT code and BoltzTraP2 26.3.1"}, "notes": ["BoltzTraP2 interpolated the bands from 76 k-points that symmetry leaves distinct, and misses further points near the edges by about 2 meV.", "Each mass is that of one parabolic band with as many electrons and the same conductivity or Seebeck coefficient.", "The values without an axis are for grains of all orientations side by side. In so low a symmetry the axes are the conductivity's principal ones, which are found anew at each doping and temperature.", "While one sign of carrier conducts, the coefficient depends on how the relaxation time changes with energy, and not on its length. The second set of values has scattering in proportion to the density of states, which in doped crystals missed measurements by more, nearly always falling short, and sometimes had the wrong sign.", "Doping only moves the Fermi level in the static crystal's bands, which is crude at 10²¹ per cm³. Phonon drag and polarons are left out, and whether the crystal can be so doped or so heated isn't calculated.", "The remaining notes are on the crystal's structure and ground state.", "In our tests on thirteen oxides of pentavalent V, the gap in r²SCAN was from 13% narrower than the measured one to 30% wider, and more often wider."], "caution": "Some of these results are doubtful; see the notes after them.", "values": {"net_doping_per_cm3": [1e+18, 1e+19, 1e+20, 1e+21], "seebeck_coefficient_microvolt_per_K": {"300 K": [-821, -623, -424, -226], "600 K": [-871, -672, -474, -275], "900 K": [-890, -692, -493, -294]}, "seebeck_coefficient_with_scattering_by_density_of_states_microvolt_per_K": {"300 K": [-849, -651, -453, -261], "600 K": [-921, -723, -524, -326], "900 K": [-929, -730, -532, -332]}, "seebeck_coefficient_by_axis_microvolt_per_K": {"best conducting": {"300 K": [-816, -618, -419, -220], "600 K": [-865, -666, -468, -269], "900 K": [-887, -689, -490, -291]}, "second": {"300 K": [-818, -620, -422, -223], "600 K": [-884, -686, -488, -293], "900 K": [-910, -711, -513, -314]}, "third": {"300 K": [-838, -640, -441, -244], "600 K": [-870, -672, -473, -270], "900 K": [-870, -672, -473, -271]}}, "conductivity_over_relaxation_time_1e18_per_ohm_m_s": {"300 K": [0.0004, 0.004, 0.04, 0.37], "600 K": [0.00028, 0.0028, 0.028, 0.28], "900 K": [0.00025, 0.0025, 0.025, 0.24]}, "conductivity_over_relaxation_time_by_axis_1e18_per_ohm_m_s": {"best conducting": {"300 K": [0.00067, 0.0067, 0.066, 0.61], "600 K": [0.00045, 0.0045, 0.045, 0.43], "900 K": [0.00039, 0.0039, 0.039, 0.38]}, "second": {"300 K": [0.0003, 0.003, 0.03, 0.28], "600 K": [0.00021, 0.0021, 0.021, 0.21], "900 K": [0.00021, 0.0021, 0.021, 0.2]}, "third": {"300 K": [0.00024, 0.0024, 0.024, 0.22], "600 K": [0.00019, 0.0019, 0.019, 0.18], "900 K": [0.00015, 0.0015, 0.015, 0.15]}}, "fermi_level_above_the_conduction_band_bottom_eV": {"300 K": [-0.21, -0.15, -0.09, -0.03], "600 K": [-0.45, -0.33, -0.21, -0.09], "900 K": [-0.7, -0.52, -0.34, -0.16]}, "conductivity_mass_in_electron_masses": {"300 K": [70, 70, 71, 76], "600 K": [99, 99, 99, 100], "900 K": [110, 110, 110, 120]}, "seebeck_mass_in_electron_masses": {"300 K": [13, 13, 13, 12], "600 K": [9.3, 9.3, 9.3, 9.0], "900 K": [7.2, 7.2, 7.2, 6.9]}, "highest_power_factor_over_relaxation_time_1e10_W_per_m_K2_s": {"300 K": 1.9, "600 K": 2.1, "900 K": 2.1}, "doping_at_that_power_factor_per_cm3": {"300 K": 1e+21, "600 K": 1e+21, "900 K": 1e+21}, "seebeck_coefficient_at_that_power_factor_microvolt_per_K": {"300 K": -226, "600 K": -275, "900 K": -294}, "gap_of_these_bands_eV": 4.55}, "structure": {"cell": {"a": 6.662, "b": 6.943, "c": 7.023, "alpha": 85.81, "beta": 63.82, "gamma": 82.68}, "sites": [["Ca", "2i", 0.2361, 0.4482, 0.2375], ["Ca", "2i", 0.244, 0.841, 0.8292], ["V", "2i", 0.2246, 0.9493, 0.3447], ["V", "2i", 0.3021, 0.3334, 0.7338], ["O", "2i", 0.0384, 0.9044, 0.6299], ["O", "2i", 0.1403, 0.1807, 0.9213], ["O", "2i", 0.1555, 0.4464, 0.6037], ["O", "2i", 0.2546, 0.7862, 0.1711], ["O", "2i", 0.3643, 0.5061, 0.8604], ["O", "2i", 0.3885, 0.1295, 0.238], ["O", "2i", 0.4524, 0.8, 0.4364]], "relaxed_in": "r²SCAN", "starting_structure": "a calculated one from the Materials Project"}, "ground_state": {"method": "r²SCAN", "program": "dft", "energy_above_hull_meV_per_atom": 0, "magnetic_order": "none"}, "notes_on_the_results": {"notes": ["The electrons are so heavy that they may hop rather than move in bands, which the calculation assumes.", "The bands are r²SCAN's, corrected by a fit to HSE06's own levels at 40 k-points. Near the edges the fit misses a point that is left out of it by about 3 meV, on average.", "The bands have a gap of 4.55 eV, against a gap of 3.24 eV in r²SCAN with spin–orbit coupling.", "Within 0.3 eV of their bottom, the conduction bands have minima at the zone-boundary point k = (0.5, 0, 0) (one valley), at the zone-boundary point k = (0, 0.5, 0) (one valley, 0.04 eV higher) and at Γ (one valley, 0.15 eV higher). Here k is in the reciprocal axes of the conventional cell. Valleys with a barrier of under 15 meV between them count as one.", "The highest power factor is sought among the dopings of 10¹⁷ to 10²¹ per cm³ that give the coefficient the carriers' own sign, and leave the Fermi level within 0.5 eV of the gap. At 300, 600 and 900 K it is still rising at one of those limits."], "on_the_method": {"known_error": "In our only tests with gaps over 1 eV in r²SCAN, on three oxides and TiCoSb, whose gaps reach 2.2 eV, it fell short of all 14 measured coefficients, typically by a third."}}, "run_times": {"this_property": ["r²SCAN+SOC single point with band energies, 4 runs (22 atoms, 36 k-points): from 16 s (bands at 4 k-points) to 52 s (bands at 76 k-points) on 16 vCPUs (AMD EPYC), summing to 2.0 min.", "Gaussian-process model of a hybrid's correction to the bands, 3 runs: 2 s each on 4 vCPUs (AMD EPYC), summing to 6 s.", "HSE06+SOC single point with band energies, 4 runs (22 atoms, 18 k-points, light settings): from 88 s (bands at 6 k-points) to 1.9 min (bands at 9 k-points) on 32 vCPUs (AMD EPYC), summing to 6.7 min.", "BoltzTraP2, band interpolation and Boltzmann transport (22 atoms, 22 bands, 76 irreducible k-points): 6 s on 4 vCPUs (AMD EPYC).", "BoltzTraP2, band interpolation and search for valleys (22 atoms, 22 bands, 76 irreducible k-points): 2 s on 4 vCPUs (AMD EPYC).", "Together these used 4.1 vCPU-hours."]}}